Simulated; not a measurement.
{"reaction": "[Sc(C₂H₅NO₂)(OH)(H₂O)₄]²⁺ + C₂H₄NO₂⁻ ⇌ [Sc(C₂H₄NO₂)₂(H₂O)₃]⁺ + 2 H₂O", "what": "Binding of C₂H₄NO₂⁻, to give Sc(III) with 2 × glycinate, at a net charge of +1", "ligand": {"name": "glycinate", "as_a_neutral_molecule": "C₂H₅NO₂", "SMILES_without_its_movable_protons,_and_with_its_donors_numbered": "[NH2:1]CC([O-:2])=[O:3]"}, "about": "An equilibrium in water at 25 °C and infinite dilution, of the sort that decides what wet etches, cleans and polishes dissolve and keep in solution. A complex here has one central atom, and is given in its lowest form found, with whatever number of bound waters that has. Ions and ligands are crossed to fill series, so many of these species would really precipitate, polymerise or react further, or form too slowly to be seen, and none of that is considered.", "series": ["Binding of C₂H₄NO₂⁻, to give M(III) with 2 × glycinate, at a net charge of +1", "Binding of L, with a charge of −1, to give Sc(III) with 2 × L, at a net charge of +1", "Binding of C₂H₄NO₂⁻, to give Sc(III) with n × glycinate, at a net charge of +3 − n"], "method": {"solvent": "There are two models of the water, both inside a continuum. The fuller one gives each solute 12 explicit outer waters, beyond any that are bound to its centre. The other has no outer waters. The continuum has no hydrogen bonds, and hydrates small or highly charged ions too weakly, so without outer waters a reaction that neutralises charge is often too favourable by many powers of ten.", "structures": "The learned potential OrbMol-v2, with a cheap continuum and corrections from DFT, searched the number of bound waters, the donors, the protons' places, the shape and the conformation. The lowest forms were then relaxed in B3LYP-D4 by PySCF, in C-PCM water with SMD's radii, with def2-SVP on H to F, def2-TZVP on heavier atoms (less the main groups' f functions), and diffuse functions on N, chalcogens and halogens. They were ranked by their free energy in ωB97M-V, the main method, less 8 kJ/mol for each bound water, which is our estimate of its gain from outer waters. The lowest was given outer waters, as were any close second and any likely form with one or two more bound waters, which may last only among outer ones. The lowest of those was then taken, by that method and the potential's vibrations, or by DFT's own where those were in doubt. It's used in every method. The model with no outer waters uses the form from which that cluster was begun, which needn't be its own lowest. Except under its clusters, a species is described below as it is with no outer waters.", "outer_waters": "The learned potential searched about 250 arrangements of the outer waters on that form, and B3LYP-D4 relaxed the whole of the likeliest cluster in which the solute keeps its protons and ligands. Its vibrations are from one-sided differences of DFT's forces, less the potential's estimate of their anharmonic error. A solute X has the chemical potential of X(H₂O)₁₂, less that of (H₂O)₁₂ at a twelfth of the liquid's concentration. One minimum so stands for the liquid's many arrangements. Bound waters may come off as it relaxes, which leaves more than 12 outer ones, and those further ones are subtracted at water's own chemical potential. The solute's conformation isn't searched again among the waters, so it may keep an inner hydrogen bond that they would really open. A free ligand, or an ion with only water's ligands, usually has the mean of two or three independent searches. Any CCSD(T) value with outer waters is ωB97M-V's, plus what CCSD(T) changes in the reaction without them, in which each proton is for this counted as H₃O⁺ less H₂O. There is none if a species has another form among the waters.", "free_energies": "All methods share the terms for nuclear motion: a rigid rotor with B3LYP-D4's unscaled harmonic vibrations, from differences of its forces, with Grimme's free-rotor entropy for modes under about 100 cm⁻¹. Small imaginary wavenumbers, which waters' nearly free turns often give, count as real. The terms include the spin's multiplicity and the symmetry number, which for a complex and its clusters is that of its donors on the nearest ideal polyhedron, halved if it's chiral and its ligand isn't. A linear complex has the whole molecule's, if that is larger. Other forms, conformers and orbital degeneracy aren't counted. Solutes are at 1 mol/L, and water is the pure liquid.", "energies": "Final energies are single points by PySCF, in the def2-TZVPD basis with density fitting, in SMD's continuum of water at 25 °C, with SMD18's radii for Br and I and at least 2 Å for each metal. Elements past Kr have def2's scalar-relativistic core potentials, and there is no other relativity, no spin–orbit coupling and no counterpoise correction. The second continuum is C-PCM, with 1.2 times the van der Waals radii (1.32 Å for H, and at least 2.4 Å for metals) and no surface tensions. The values in a vacuum are on the same structures. There most ions with two or more negative charges don't bind their last electrons, which only the basis holds in.", "water": "With outer waters, a water molecule's chemical potential is the step from (H₂O)₁₂ to (H₂O)₁₃, by the means of about 16 searches of each. Without them, it's that of one molecule in the continuum, at 55.34 mol/L.", "properties": "Charges, spins and Wiberg's bond orders are of ωB97M-V's orbitals in SMD, in intrinsic atomic orbitals that are built on the free atoms' Hartree–Fock orbitals. The frontier levels are that calculation's too, where the lowest empty one is often a diffuse state, and the dipole is about the centre of mass.", "tests": "Of 464 species that were searched again with twice the starts, 13 came out over 14 kJ/mol lower with outer waters, which is 2.5 powers of ten in a constant, and 13 as much higher. The largest fall was 25 kJ/mol. Of 925 searches of outer waters on ions that had several, 1 ended over 25 kJ/mol above their middle one, or the lower of two. Such a stray is left out, but wouldn't be noticed in a complex with a ligand, which nearly always has only one. In 189 reactions with no outer waters, ωB97M-V/def2-QZVPPD was 2.9 kJ/mol from the main method on average (4.2% of their free energies' mean size). In 189 reactions with no outer waters, ωB97M-V by Psi4 was 0.9 kJ/mol from the main method on average (1.3% of their free energies' mean size).", "runs": "The runs below include those on rival forms, whose warnings needn't apply to the forms that are used."}, "results": [{"model": "with 12 outer waters", "equation": "[Sc(C₂H₅NO₂)(OH)(H₂O)₄]²⁺ + C₂H₄NO₂⁻ ⇌ [Sc(C₂H₄NO₂)₂(H₂O)₃]⁺ + 2 H₂O", "known_error": "Against 553 binding constants that were measured, or follow from measured constants, ωB97M-V's values with 12 outer waters were 2.5 powers of ten off on average (50% of their mean size), with a mean error of +1.8. The other methods' average misses were: PBE0-D3(BJ) 3.3, r²SCAN-D4 2.9, CCSD(T) 2.5 (on 131). Between like-charged cases that differ only in the ion or the ligand, the 2741 changes were off by 67% of their measured mean size, and 92% of the 1754 of a power of ten or more had the right sign. Within one oxidation state, the 2708 changes were off by 67% of their measured mean size, and 92% of the 1736 of a power of ten or more had the right sign. The check of ωB97M-V, whose marks were 2 powers of ten, 50% and 85%, was missed. For the 172 with a ligand that we class, like this one, as binding by two donors, the mean error was +2.3, with a standard deviation of 1.8. For the 137 with this case's charges, the mean error was +1.3, with a standard deviation of 2.0. For the 7 with this ion, the mean error was +0.7, with a standard deviation of 2.4. For the 20 with this ligand, the mean error was +0.5, with a standard deviation of 1.9.", "scatter": "Independent searches of one solute's outer waters scatter by about 6 kJ/mol, which here is a standard deviation of about 1.5 in the value.", "log₁₀ K of binding": {"ωB97M-V": 6.0, "PBE0-D3(BJ)": 7.2, "r²SCAN-D4": 4.3}, "agreement": "The 3 methods agree in sign, and span 2.9, or 48% of ωB97M-V's value. They share the structures and the model of the water, whose errors aren't in that spread."}, {"model": "with no outer waters", "equation": "[Sc(C₂H₅NO₂)(OH)(H₂O)₄]²⁺ + C₂H₄NO₂⁻ ⇌ [Sc(C₂H₄NO₂)₂(H₂O)₃]⁺ + 2 H₂O", "known_error": "Against 553 binding constants that were measured, or follow from measured constants, ωB97M-V's values with no outer waters were 9.3 powers of ten off on average (185% of their mean size), with a mean error of +9.3. The other methods' average misses were: PBE0-D3(BJ) 10.0, r²SCAN-D4 10.1, LC-ωPBE-D3(BJ) 10.4, CCSD(T) 9.1 (on 188). Between like-charged cases that differ only in the ion or the ligand, the 2741 changes were off by 121% of their measured mean size, and 93% of the 1754 of a power of ten or more had the right sign. Within one oxidation state, the 2708 changes were off by 120% of their measured mean size, and 93% of the 1736 of a power of ten or more had the right sign. The check of ωB97M-V, whose marks were 2 powers of ten, 50% and 85%, was missed. For the 172 with a ligand that we class, like this one, as binding by two donors, the mean error was +9.8, with a standard deviation of 4.6. For the 137 with this case's charges, the mean error was +7.7, with a standard deviation of 4.2. For the 7 with this ion, the mean error was +13.3, with a standard deviation of 3.9. For the 20 with this ligand, the mean error was +7.0, with a standard deviation of 3.0.", "log₁₀ K of binding": {"ωB97M-V": 11.7, "PBE0-D3(BJ)": 12.9, "r²SCAN-D4": 10.5, "LC-ωPBE-D3(BJ)": 13.4}, "agreement": "The 4 methods agree in sign, and span 2.9, or 25% of ωB97M-V's value. They share the structures and the model of the water, whose errors aren't in that spread.", "in_another_continuum": {"ωB97M-V in C-PCM": 14.6}}], "free_energy's_parts_kJ_per_mol": {"ωB97M-V energy in a vacuum": -735.8, "ωB97M-V SMD solvation": 663.5, "B3LYP-D4 nuclear motion, with spin and symmetry": 5.4, "total with no outer waters": -66.9, "ωB97M-V change to the model with outer waters": 32.7, "total with 12 outer waters": -34.1}, "species": [{"species": "[Sc(C₂H₅NO₂)(OH)(H₂O)₄]²⁺", "spin": "singlet", "coordination_number": 7, "shape": "pentagonal bipyramidal", "opposite_each_other": ["H₂O and H₂O", "H₂O and OH", "H₂O and carboxyl O of C₂H₅NO₂"], "bonds_to_the_centre": [{"donor": "carboxyl O of C₂H₅NO₂", "B3LYP-D4_lengths_Å": [2.259, 2.274], "ωB97M-V_bond_orders": [0.3, 0.29]}, {"donor": "OH", "B3LYP-D4_lengths_Å": [1.926], "ωB97M-V_bond_orders": [0.87]}, {"donor": "H₂O", "B3LYP-D4_lengths_Å": [2.213, 2.229, 2.248, 2.248], "ωB97M-V_bond_orders": [0.33, 0.31, 0.28, 0.31]}], "ωB97M-V_charges_e": {"Sc": 1.4, "C₂H₅NO₂": 0.38, "H₂O, on average": 0.18, "OH": -0.48}, "the_ligands'_movable_protons_are_on": {"amine N": 1}, "most_positive_proton": {"on": "O", "ωB97M-V_charge_e": 0.438, "B3LYP-D4_bond_length_Å": 0.971}, "ωB97M-V_levels_eV": {"highest filled": -11.045, "lowest empty": 0.383}, "ωB97M-V_dipole_D": 14.5, "ωB97M-V_SMD_solvation_energy_kJ_per_mol": -892.3, "B3LYP-D4_zero_point_energy_kJ_per_mol": 504.4, "symmetry_number": 1, "searched": {"relaxations by the learned potential": 176, "constitutions ranked by DFT": 32, "forms that DFT began to relax": 9}, "other_forms": [{"form": "[Sc(C₂H₅NO₂)(OH)(H₂O)₅]²⁺", "spin": "singlet", "shape": "capped octahedral", "donors": {"carboxyl O of C₂H₅NO₂": 1, "H₂O": 5, "OH": 1}, "the_ligands'_movable_protons_are_on": {"amine N": 1}, "free_energy_above_it_with_no_outer_waters_kJ_per_mol": {"ωB97M-V": 10.5, "PBE0-D3(BJ)": 7.8, "r²SCAN-D4": 7.6, "LC-ωPBE-D3(BJ)": 13.3}}, {"form": "[Sc(C₂H₄NO₂)(H₂O)₅]²⁺", "spin": "singlet", "shape": "capped trigonal prismatic", "donors": {"amine N of C₂H₄NO₂": 1, "carboxyl O of C₂H₄NO₂": 1, "H₂O": 5}, "free_energy_above_it_with_no_outer_waters_kJ_per_mol": {"ωB97M-V": 6.6, "PBE0-D3(BJ)": 4.4, "r²SCAN-D4": 14.2, "LC-ωPBE-D3(BJ)": 4.1}}], "forms_compared_with_outer_waters": {"about": "Each is from its own search, and as DFT left it. Their free energies are by ωB97M-V and the learned potential's vibrations, and are unsure by about 10 kJ/mol. ", "forms": [{"form": "[Sc(C₂H₅NO₂)(OH)(H₂O)₄]²⁺", "spin": "singlet", "shape": "pentagonal bipyramidal", "donors": {"carboxyl O of C₂H₅NO₂": 2, "H₂O": 4, "OH": 1}, "the_ligands'_movable_protons_are_on": {"amine N": 1}, "free_energy_kJ_per_mol": 0}, {"form": "[Sc(C₂H₅NO₂)(OH)(H₂O)₅]²⁺", "spin": "singlet", "shape": "capped trigonal prismatic", "donors": {"carboxyl O of C₂H₅NO₂": 1, "H₂O": 5, "OH": 1}, "the_ligands'_movable_protons_are_on": {"amine N": 1}, "free_energy_kJ_per_mol": 3}]}, "its_clusters_with_outer_waters": [{"hydrogen_bonds_given_to_the_outer_waters": 10, "hydrogen_bonds_taken_from_them": 3, "ωB97M-V_charge_on_them_e": 0.6, "B3LYP-D4_bonds_to_the_centre_Å": {"carboxyl O of C₂H₅NO₂": [2.273, 2.337], "OH": [1.953], "H₂O": [2.18, 2.204, 2.23, 2.262]}, "ωB97M-V_chemical_potential_less_that_with_no_outer_waters_kJ_per_mol": -33.6}]}, {"species": "C₂H₄NO₂⁻", "spin": "singlet", "most_positive_proton": {"on": "N", "ωB97M-V_charge_e": 0.298, "B3LYP-D4_bond_length_Å": 1.021}, "ωB97M-V_most_negative_donor's_charge_e": -0.8, "ωB97M-V_levels_eV": {"highest filled": -9.152, "lowest empty": 1.204}, "ωB97M-V_dipole_D": 8.14, "ωB97M-V_SMD_solvation_energy_kJ_per_mol": -314.9, "B3LYP-D4_zero_point_energy_kJ_per_mol": 174.2, "symmetry_number": 1, "searched": {"relaxations by the learned potential": 132, "constitutions ranked by DFT": 1, "forms that DFT began to relax": 1}, "its_clusters_with_outer_waters": [{"hydrogen_bonds_given_to_the_outer_waters": 0, "hydrogen_bonds_taken_from_them": 6, "ωB97M-V_charge_on_them_e": -0.44, "ωB97M-V_chemical_potential_less_that_with_no_outer_waters_kJ_per_mol": -21.5}, {"hydrogen_bonds_given_to_the_outer_waters": 0, "hydrogen_bonds_taken_from_them": 6, "ωB97M-V_charge_on_them_e": -0.46, "ωB97M-V_chemical_potential_less_that_with_no_outer_waters_kJ_per_mol": -17.7}, {"hydrogen_bonds_given_to_the_outer_waters": 0, "hydrogen_bonds_taken_from_them": 5, "ωB97M-V_charge_on_them_e": -0.42, "ωB97M-V_chemical_potential_less_that_with_no_outer_waters_kJ_per_mol": -10.9}]}, {"species": "[Sc(C₂H₄NO₂)₂(H₂O)₃]⁺", "spin": "singlet", "coordination_number": 7, "shape": "capped octahedral", "opposite_each_other": ["H₂O and carboxyl O of C₂H₄NO₂", "H₂O and carboxyl O of C₂H₄NO₂"], "bonds_to_the_centre": [{"donor": "carboxyl O of C₂H₄NO₂", "B3LYP-D4_lengths_Å": [2.086, 2.095], "ωB97M-V_bond_orders": [0.47, 0.47]}, {"donor": "amine N of C₂H₄NO₂", "B3LYP-D4_lengths_Å": [2.314, 2.32], "ωB97M-V_bond_orders": [0.33, 0.33]}, {"donor": "H₂O", "B3LYP-D4_lengths_Å": [2.232, 2.238, 2.261], "ωB97M-V_bond_orders": [0.31, 0.32, 0.3]}], "ωB97M-V_charges_e": {"Sc": 1.43, "C₂H₄NO₂, on average": -0.48, "H₂O, on average": 0.18}, "most_positive_proton": {"on": "O", "ωB97M-V_charge_e": 0.44, "B3LYP-D4_bond_length_Å": 0.971}, "ωB97M-V_levels_eV": {"highest filled": -10.252, "lowest empty": 0.456}, "ωB97M-V_dipole_D": 23.41, "ωB97M-V_SMD_solvation_energy_kJ_per_mol": -482.1, "B3LYP-D4_zero_point_energy_kJ_per_mol": 563.0, "symmetry_number": 0.5, "searched": {"relaxations by the learned potential": 264, "constitutions ranked by DFT": 32, "forms that DFT began to relax": 9}, "other_forms": [{"form": "[Sc(C₂H₄NO₂)₂(H₂O)₄]⁺", "spin": "singlet", "shape": "dodecahedral", "donors": {"amine N of C₂H₄NO₂": 2, "carboxyl O of C₂H₄NO₂": 2, "H₂O": 4}, "free_energy_above_it_with_no_outer_waters_kJ_per_mol": {"ωB97M-V": 7.3, "PBE0-D3(BJ)": 14.7, "r²SCAN-D4": 7.2, "LC-ωPBE-D3(BJ)": 15.1}}, {"form": "[Sc(C₂H₄NO₂)(C₂H₅NO₂)(OH)(H₂O)₂]⁺", "spin": "singlet", "shape": "pentagonal bipyramidal", "donors": {"amine N of C₂H₄NO₂": 1, "carboxyl O of C₂H₄NO₂": 1, "carboxyl O of C₂H₅NO₂": 2, "OH": 1, "H₂O": 2}, "the_ligands'_movable_protons_are_on": {"amine N": 1}, "free_energy_above_it_with_no_outer_waters_kJ_per_mol": {"ωB97M-V": 1.4, "PBE0-D3(BJ)": 4.6, "r²SCAN-D4": -5.3, "LC-ωPBE-D3(BJ)": 4.2}}], "B3LYP-D4_harmonic_wavenumbers_cm⁻¹": "26 45 51 69 91 104 115 122 132 155 161 168 181 193 209 234 245 250 258 277 292 333 339 350 378 385 405 416 497 499 550 556 575 579 586 592 596 717 721 920 922 936 945 1057 1059 1077 1078 1157 1160 1311 1312 1341 1344 1384 1387 1425 1428 1574 1584 1585 1594 1598 1649 1658 3068 3069 3125 3125 3482 3489 3553 3561 3743 3751 3754 3818 3826 3830", "B3LYP-D4_atoms_Å": "Sc 0.000 0.000 0.000; N 0.469 1.456 1.736; C 1.455 2.444 1.275; C 1.249 2.724 -0.211; O 0.561 1.833 -0.845; O 1.745 3.724 -0.740; H 0.811 0.968 2.567; H -0.392 1.932 2.015; H 1.420 3.386 1.842; H 2.467 2.024 1.384; N 1.179 -0.773 -1.842; C 2.614 -0.844 -1.531; C 2.823 -1.056 -0.035; O 3.911 -1.447 0.402; O 1.807 -0.763 0.708; H 0.825 -1.699 -2.093; H 1.016 -0.175 -2.654; H 3.139 -1.630 -2.096; H 3.088 0.118 -1.782; O -1.876 0.027 1.220; O -1.606 0.180 -1.540; O -0.619 -2.175 0.000; H -1.853 -0.182 2.168; H -2.662 -0.423 0.869; H -1.983 -0.627 -1.926; H -1.451 0.786 -2.283; H 0.075 -2.853 0.037; H -1.319 -2.475 0.601", "forms_compared_with_outer_waters": {"about": "Each is from its own search, and as DFT left it. Their free energies are by ωB97M-V and the learned potential's vibrations, and are unsure by about 10 kJ/mol. ", "forms": [{"form": "[Sc(C₂H₄NO₂)₂(H₂O)₃]⁺", "spin": "singlet", "shape": "capped octahedral", "donors": {"amine N of C₂H₄NO₂": 2, "carboxyl O of C₂H₄NO₂": 2, "H₂O": 3}, "free_energy_kJ_per_mol": 0}, {"form": "[Sc(C₂H₄NO₂)₂(H₂O)₄]⁺", "spin": "singlet", "shape": "dodecahedral", "donors": {"amine N of C₂H₄NO₂": 2, "carboxyl O of C₂H₄NO₂": 2, "H₂O": 4}, "free_energy_kJ_per_mol": 10}]}, "its_clusters_with_outer_waters": [{"hydrogen_bonds_given_to_the_outer_waters": 8, "hydrogen_bonds_taken_from_them": 5, "ωB97M-V_charge_on_them_e": 0.29, "B3LYP-D4_bonds_to_the_centre_Å": {"carboxyl O of C₂H₄NO₂": [2.117, 2.122], "amine N of C₂H₄NO₂": [2.324, 2.341], "H₂O": [2.154, 2.207, 2.259]}, "ωB97M-V_chemical_potential_less_that_with_no_outer_waters_kJ_per_mol": -35.6}], "the_first_cluster's_B3LYP-D4_atoms_Å": "Sc 0.000 0.000 0.000; N 0.560 1.296 1.846; C 1.515 2.334 1.440; C 1.189 2.772 0.020; O 0.434 1.972 -0.636; O 1.652 3.826 -0.455; H 0.923 0.757 2.634; H -0.297 1.753 2.178; H 1.521 3.206 2.111; H 2.534 1.916 1.428; N 1.175 -0.319 -2.000; C 2.619 -0.286 -1.729; C 2.908 -0.816 -0.330; O 4.022 -1.279 -0.041; O 1.931 -0.720 0.504; H 0.923 -1.204 -2.442; H 0.915 0.417 -2.658; H 3.210 -0.847 -2.467; H 2.967 0.759 -1.747; O -1.592 -0.450 1.379; O -1.682 0.429 -1.363; O -0.358 -2.192 -0.409; H -1.650 -0.232 2.347; H -2.316 -1.098 1.199; H -2.212 -0.360 -1.628; H -1.463 0.946 -2.192; H 0.396 -2.723 -0.795; H -0.631 -2.706 0.391; O -2.773 -2.052 -1.681; H -2.959 -2.538 -2.498; H -1.862 -2.306 -1.401; O 0.671 3.954 -3.061; H 1.060 3.921 -2.152; H 1.432 3.963 -3.661; O 0.832 -0.544 4.507; H 1.045 -1.294 3.895; H 1.099 -0.841 5.390; O -3.176 2.278 0.182; H -4.085 1.946 0.221; H -2.688 1.609 -0.347; O -1.716 0.166 3.979; H -2.347 -0.365 4.488; H -0.811 -0.108 4.286; O 3.253 -3.844 0.924; H 3.707 -3.001 0.714; H 2.616 -3.585 1.621; O -2.094 2.703 2.734; H -2.105 1.862 3.232; H -2.496 2.494 1.860; O 1.356 -2.448 2.609; H 1.584 -1.819 1.887; H 0.478 -2.807 2.366; O -1.154 -3.585 1.816; H -2.087 -3.303 1.691; H -1.150 -4.546 1.694; O -3.486 -2.351 0.948; H -4.400 -2.187 1.224; H -3.482 -2.345 -0.037; O 1.678 -3.637 -1.336; H 1.404 -4.513 -1.645; H 2.245 -3.804 -0.542; O -1.087 1.874 -3.525; H -0.424 2.591 -3.354; H -0.711 1.349 -4.248"}], "run_times": ["a search by a learned potential (OrbMol-v2, with a cheap continuum), with single points and forces by B3LYP-D4 in C-PCM water in PySCF (31 atoms): 1,005 s on 8 vCPUs (AMD EPYC).", "relaxation of the likeliest forms by B3LYP-D4 in C-PCM water, in PySCF, 2 runs (31 to 34 atoms): 765 to 1,167 s each on 16 vCPUs (AMD EPYC, Intel Xeon).", "a search by a learned potential (OrbMol-v2, with a cheap continuum), with single points by B3LYP-D4 in C-PCM water in PySCF, 2 runs (3 to 9 atoms): 18 to 51 s each on 8 vCPUs (AMD EPYC).", "relaxation of the likeliest forms by B3LYP-D4 in C-PCM water, in PySCF, 2 runs (3 to 9 atoms): 17 to 30 s each on 4 vCPUs (AMD EPYC).", "vibrations by B3LYP-D4 in C-PCM water, in PySCF, 2 runs (3 to 9 atoms): 5 to 64 s each on 4 vCPUs (AMD EPYC, Intel Xeon).", "def2-TZVPD single points in PySCF, in four functionals in SMD water, and in ωB97M-V also in C-PCM and a vacuum, 5 runs (3 to 25 atoms): 11 to 1,245 s each on 4 vCPUs (AMD EPYC).", "def2-TZVPD single points in PySCF, in four functionals in SMD water, and in ωB97M-V also in C-PCM and a vacuum, 5 runs (28 to 31 atoms): 689 to 1,809 s each on 8 vCPUs (AMD EPYC, Intel Xeon).", "vibrations by B3LYP-D4 in C-PCM water, in PySCF, 6 runs (25 to 31 atoms): 702 to 1,750 s each on 16 vCPUs (AMD EPYC, Intel Xeon).", "a search for forms with more bound waters by a learned potential (OrbMol-v2, with a cheap continuum), with single points by B3LYP-D4 in C-PCM water in PySCF (31 atoms): 94 s on 8 vCPUs (Intel Xeon).", "a search of outer waters by a learned potential (OrbMol-v2, with a cheap continuum), 7 runs (45 to 67 atoms): 724 to 1,753 s each on 32 vCPUs (AMD EPYC).", "relaxation with outer waters by B3LYP-D4 in C-PCM water, in PySCF, 4 runs (45 to 61 atoms): 525 to 1,134 s each on 16 vCPUs (AMD EPYC).", "def2-TZVPD single points in PySCF, in three functionals in SMD water, 4 runs (61 to 67 atoms): 1,094 to 2,315 s each on 32 vCPUs (AMD EPYC, Intel Xeon).", "relaxation with outer waters by B3LYP-D4 in C-PCM water, in PySCF, 3 runs (64 to 67 atoms): 929 to 3,215 s each on 32 vCPUs (AMD EPYC, Intel Xeon).", "vibrations with outer waters by B3LYP-D4 in C-PCM water, in PySCF, 10 runs (45 to 64 atoms): 1,414 to 7,213 s each on 32 vCPUs (AMD EPYC, Intel Xeon).", "def2-TZVPD single points in PySCF, in three functionals in SMD water, 3 runs (45 atoms): 602 to 894 s each on 16 vCPUs (AMD EPYC).", "a search by a learned potential (OrbMol-v2, with a cheap continuum), with single points and forces by B3LYP-D4 in C-PCM water in PySCF (37 atoms): 1,133 s on 16 vCPUs (Intel Xeon)."]}